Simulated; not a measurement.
{"formula": "CsSCN", "space_group": "Pnma", "property": "relaxed structure and ground state", "method": {"name": "LDA", "program": "dft", "in_general": "The crystal is relaxed with density functional theory in a plane-wave PAW code, using LDA, the local density approximation, with spin. DFT starts from a learned potential's guess (PET-MAD or PET-OMat) where that lies near the starting structure, and from the starting structure too where the guess goes far. A few collinear magnetic orders are tried wherever a moment survives, and the relaxation keeps the starting symmetry unless such an order lowers it. All this is at 0 K, for perfectly ordered crystals, without zero-point energy, spin–orbit coupling, a Hubbard U or long-range dispersion forces.", "caveats": ["Its PAW files were made for PBE, and in tests two programs' LDA formation energies typically differed by 0.01 eV per atom, and by 0.02 in oxides."]}, "structure": {"cell": {"a": 7.658, "b": 6.026, "c": 8.108}, "sites": [["Cs", "4c", 0.1775, 0.25, 0.1096], ["C", "4c", 0.1676, 0.25, 0.563], ["N", "4c", 0.2861, 0.25, 0.4696], ["S", "4c", 0.0098, 0.25, 0.6967]], "relaxed_in": "LDA", "starting_structure": "a calculated one from the Materials Project", "before_relaxation": {"space_group": "Pnma", "cell": {"a": 8.129, "b": 6.44, "c": 8.51}, "sites": [["Cs", "4c", 0.1805, 0.25, 0.1048], ["C", "4c", 0.1735, 0.25, 0.5589], ["N", "4c", 0.285, 0.25, 0.4678], ["S", "4c", 0.0241, 0.25, 0.6874]]}}, "values": {"volume_Å3_per_atom": 23.39, "density_g_per_cm3": 3.39, "formation_energy_eV_per_atom": -0.491, "band_gap_eV": 3.97, "least_direct_gap_eV": 3.97, "magnetic_order": "none"}, "notes_on_the_results": {"notes": ["Relaxed CsSCN: space group Pnma, 16 atoms in the primitive cell, 23.39 Å³ per atom, 3.39 g/cm³", "Neighbours: Cs has 4 N (1 at 3.04, 1 at 3.06 and 2 at 3.23 Å), 2 C at 3.26 Å and 4 S (1 at 3.56, 1 at 3.59 and 2 at 3.69 Å) [1 more C at 3.68 Å]. C has 1 N at 1.18 Å, 1 S at 1.62 Å (N–C–S 178°) and 2 Cs at 3.26 Å. N has 1 C at 1.18 Å and 4 Cs (1 at 3.04, 1 at 3.06 and 2 at 3.23 Å). S has 1 C at 1.62 Å and 4 Cs (1 at 3.56, 1 at 3.59 and 2 at 3.69 Å).", "Formation energy: −0.491 eV per atom, from bcc Cs (space group Im-3m), graphite (space group P6_3/mmc), N₂ molecules and orthorhombic S₈ (space group Fddd).", "Magnetism: no moments survive from a start with parallel spins.", "Band gap (LDA): 3.97 eV, direct, at a point near k = (0, 0.2, 0.5). The valence bands are as high at a point near k = (0, 0, 0.41), to within 0.01 eV. Here k is in the reciprocal axes of the conventional cell."]}, "run_times": {"this_calculation": ["LDA single point, 2 runs (16 atoms): 9 s (120 k-points) and 14 s (24 k-points, spin-polarised) on 4 vCPUs (Intel Xeon).", "LDA relaxation (16 atoms, 24 k-points, 7 steps): 11 s on 4 vCPUs (Intel Xeon).", "LDA single point with band energies, 3 runs (16 atoms, 24 k-points): from 5 s (bands at 12 k-points) to 14 s (bands at 57 k-points) on 4 vCPUs (Intel Xeon), summing to 24 s.", "Together these used 3.9 vCPU-minutes."]}}